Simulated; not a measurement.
{"material": "amorphous Y₀.₉Al₀.₁O₁.₅ on 4H-SiC", "family": "amorphous insulators on GaN and silicon carbide", "design": {"channel": "4H-SiC", "host": "Y", "guest": "Al", "share": 0.1, "nitrogen": 0}, "what": "one cell of amorphous Y₀.₉Al₀.₁O₁.₅", "formula": "Al4Y36O60", "method": "Quenched from the melt with the learned potential PET-MAD, which also gave the vibrations, and relaxed with its cell in r²SCAN (our DFT code). The gap with vibrations is from one snapshot, so its difference from the gap at rest is noisy. A gap is at Γ. It passes over one filled level for every 20 anions, and up to as many empty ones that are spread over fewer than ten atoms. The optical permittivity is from r²SCAN in VASP.", "check_against_measurements": {"summary": "Barriers for holes were compared with 18 photoemission values from three groups, mostly of simple oxides on GaN. A change of insulator within one group's values was 0.63 eV off, against 1.03 eV for predicting no change, but among the metal oxides alone it was hardly better than predicting no change. Barriers for electrons failed the same check (1.6 eV off, no better than no change), and oxynitrides, the interface's own dipole and the other properties are unchecked.", "properties": {"barrier for holes": {"bar": "missed, with an error in a change of 0.63 eV, where 0.5 was allowed and predicting no change gives 1.03", "least_change_taken_as_resolved": "0.65 eV"}}, "failed": {"barrier for electrons": "an error in a change of 1.63 eV, against a bar of 0.50 and 1.60 for predicting no change"}}, "known_limit": "Against 12 measured cases on GaN and SiC, ten of this method's conduction edges were within about 0.8 eV, as often high as low. MgO's was about 3 eV too low, and that of an oxide of Al and Ti 1.5 eV too high. So a change in the barrier for electrons between insulators was no better than predicting none.", "caveats": ["By our own rule, a cell is partly crystallised if its cations' strongest Bragg peak is over half a perfect crystal's. Glassy ones have 0.15 to 0.4 of it, and some lie between.", "The hybrid's gaps of these glasses can miss those of real films by about 2 eV either way. Silica's is 9.9 eV against a measured 8.9 (Afanas'ev and Stesmans, 2000), and MgO's barriers on GaN are 2.3 eV for holes and 0.1 for electrons, against a measured 1.2 and 2.8 (Supardan and colleagues, 2019)."], "quench_ps": 13.8, "partly_crystallised": false, "density_g_cm3": 4.813, "optical_permittivity_zz": 3.692, "gap_ev": {"r2scan": 4.178, "hse06": 5.183, "dielectric_dependent_pbe0": 6.108, "dielectric_dependent_pbe0_with_vibrations": 6.0}, "cations": {"Al": {"anions_around": 4.0, "median_bond_angstrom": 1.773}, "Y": {"anions_around": 6.028, "median_bond_angstrom": 2.287}}, "largest_force_left_ev_angstrom": 0.045, "structure_from_learned_potential": {"lattice_angstrom": [[11.417, 0.0, 0.0], [0.0, 11.417, 0.0], [0.0, 0.0, 11.417]], "sites_fractional": [["O", 0.2636, 0.073, 0.6558], ["Y", 0.952, 0.9281, 0.7551], ["Y", 0.1992, 0.6925, 0.6155], ["Y", 0.7173, 0.5173, 0.1342], ["O", 0.3682, 0.21, 0.1323], ["O", 0.3232, 0.4521, 0.2024], ["O", 0.3105, 0.9178, 0.1771], ["Y", 0.9747, 0.0474, 0.2554], ["Y", 0.3784, 0.8302, 0.8595], ["Y", 0.1747, 0.562, 0.3283], ["O", 0.9597, 0.3104, 0.5733], ["O", 0.0599, 0.8471, 0.6023], ["Y", 0.1689, 0.9434, 0.0469], ["Y", 0.4408, 0.0543, 0.1982], ["O", 0.1768, 0.3856, 0.6939], ["O", 0.6099, 0.3727, 0.2147], ["O", 0.1114, 0.1093, 0.1473], ["O", 0.8616, 0.5214, 0.2659], ["Y", 0.9267, 0.717, 0.234], ["O", 0.1109, 0.9951, 0.3914], ["Y", 0.7351, 0.2123, 0.1672], ["Al", 0.0152, 0.9554, 0.5023], ["O", 0.7878, 0.4898, 0.7707], ["O", 0.6188, 0.2243, 0.0064], ["O", 0.4504, 0.3541, 0.411], ["Y", 0.9903, 0.4523, 0.1173], ["O", 0.971, 0.0643, 0.6065], ["Y", 0.0481, 0.6686, 0.9549], ["O", 0.5369, 0.9728, 0.0515], ["Y", 0.4819, 0.5588, 0.8414], ["O", 0.5163, 0.9322, 0.7673], ["O", 0.2612, 0.5507, 0.4986], ["Y", 0.7707, 0.681, 0.828], ["O", 0.3537, 0.4703, 0.9584], ["O", 0.0721, 0.3955, 0.2952], ["O", 0.6121, 0.8392, 0.491], ["O", 0.4813, 0.4082, 0.7035], ["Y", 0.5887, 0.7925, 0.0969], ["O", 0.9068, 0.2637, 0.8111], ["O", 0.6486, 0.229, 0.7557], ["O", 0.8365, 0.3479, 0.0603], ["Y", 0.6694, 0.9255, 0.6568], ["Y", 0.9974, 0.181, 0.969], ["O", 0.8766, 0.6227, 0.0543], ["Y", 0.4768, 0.3511, 0.0695], ["O", 0.0493, 0.4892, 0.8981], ["Al", 0.2886, 0.1049, 0.8065], ["O", 0.614, 0.4773, 0.9635], ["O", 0.3771, 0.0417, 0.3948], ["Al", 0.3332, 0.1174, 0.5225], ["O", 0.0481, 0.6929, 0.3883], ["O", 0.0042, 0.868, 0.1414], ["Y", 0.5886, 0.0677, 0.8943], ["O", 0.107, 0.6107, 0.1401], ["O", 0.7586, 0.8405, 0.203], ["O", 0.4579, 0.1933, 0.5852], ["O", 0.6172, 0.095, 0.2825], ["O", 0.5751, 0.6249, 0.1931], ["O", 0.8939, 0.9008, 0.4171], ["Y", 0.2636, 0.8742, 0.3569], ["O", 0.8573, 0.0857, 0.0884], ["O", 0.2353, 0.2355, 0.4896], ["O", 0.8479, 0.5335, 0.5329], ["O", 0.3188, 0.8046, 0.5206], ["O", 0.7748, 0.0202, 0.7951], ["Y", 0.2084, 0.2742, 0.2159], ["Y", 0.3098, 0.6318, 0.0926], ["Y", 0.9718, 0.4524, 0.71], ["Y", 0.4834, 0.7254, 0.5736], ["O", 0.1621, 0.1915, 0.8372], ["Y", 0.7406, 0.343, 0.8905], ["Y", 0.8523, 0.9054, 0.0202], ["O", 0.0287, 0.6295, 0.6813], ["Y", 0.3359, 0.3908, 0.5584], ["O", 0.8686, 0.2039, 0.3114], ["Y", 0.5821, 0.2199, 0.4334], ["O", 0.0159, 0.9987, 0.9226], ["O", 0.6058, 0.6528, 0.72], ["Y", 0.7093, 0.9432, 0.3725], ["Y", 0.4722, 0.5216, 0.3189], ["O", 0.7001, 0.0693, 0.5301], ["Y", 0.2032, 0.377, 0.8859], ["O", 0.1169, 0.3213, 0.0532], ["O", 0.3527, 0.6816, 0.7354], ["O", 0.9278, 0.7868, 0.8801], ["O", 0.3226, 0.682, 0.2784], ["O", 0.2878, 0.9892, 0.9025], ["O", 0.8142, 0.7999, 0.6743], ["Y", 0.9212, 0.7079, 0.5411], ["O", 0.4202, 0.1868, 0.8304], ["O", 0.2149, 0.7612, 0.9685], ["O", 0.6995, 0.8024, 0.9521], ["Y", 0.8118, 0.1875, 0.6415], ["Y", 0.1113, 0.2086, 0.6364], ["Al", 0.5027, 0.2553, 0.7196], ["O", 0.4553, 0.7051, 0.9793], ["Y", 0.8937, 0.379, 0.4047], ["O", 0.7189, 0.3227, 0.514], ["O", 0.5419, 0.5731, 0.488], ["Y", 0.6726, 0.4923, 0.6009]]}, "structure_after_r2scan": {"lattice_angstrom": [[11.3, 0.14, 0.023], [0.14, 11.623, -0.19], [0.023, -0.19, 11.218]], "sites_fractional": [["O", 0.2669, 0.0721, 0.6456], ["Y", 0.95, 0.9291, 0.7609], ["Y", 0.2053, 0.6959, 0.6227], ["Y", 0.7166, 0.5172, 0.1322], ["O", 0.3717, 0.2138, 0.1396], ["O", 0.3232, 0.4568, 0.2062], ["O", 0.3184, 0.9063, 0.1702], ["Y", 0.9767, 0.0484, 0.2592], ["Y", 0.3912, 0.833, 0.8748], ["Y", 0.171, 0.5627, 0.3273], ["O", 0.9645, 0.3115, 0.5637], ["O", 0.0586, 0.8434, 0.605], ["Y", 0.1651, 0.9387, 0.046], ["Y", 0.4377, 0.0526, 0.1911], ["O", 0.1754, 0.3749, 0.6933], ["O", 0.6166, 0.3748, 0.22], ["O", 0.1181, 0.1072, 0.1548], ["O", 0.8631, 0.5282, 0.2601], ["Y", 0.9282, 0.7207, 0.2268], ["O", 0.1142, 0.9873, 0.3953], ["Y", 0.737, 0.2155, 0.1667], ["Al", 0.0145, 0.9487, 0.5032], ["O", 0.7881, 0.4818, 0.7733], ["O", 0.6165, 0.2218, 0.0071], ["O", 0.454, 0.3716, 0.4145], ["Y", 0.9921, 0.4556, 0.1054], ["O", 0.9667, 0.0611, 0.608], ["Y", 0.0501, 0.6641, 0.9353], ["O", 0.5287, 0.9637, 0.0382], ["Y", 0.48, 0.5557, 0.8451], ["O", 0.5175, 0.9196, 0.7536], ["O", 0.2518, 0.5477, 0.5029], ["Y", 0.7743, 0.6784, 0.8325], ["O", 0.3491, 0.4703, 0.9601], ["O", 0.0713, 0.4011, 0.2932], ["O", 0.616, 0.8518, 0.494], ["O", 0.481, 0.4047, 0.703], ["Y", 0.583, 0.7899, 0.1072], ["O", 0.9075, 0.2567, 0.8028], ["O", 0.6483, 0.218, 0.7496], ["O", 0.8411, 0.3415, 0.056], ["Y", 0.6781, 0.9427, 0.6551], ["Y", 0.9961, 0.1803, 0.9689], ["O", 0.8737, 0.614, 0.0372], ["Y", 0.4735, 0.3566, 0.0801], ["O", 0.0532, 0.479, 0.8999], ["Al", 0.2879, 0.0993, 0.8008], ["O", 0.608, 0.4667, 0.9673], ["O", 0.381, 0.0338, 0.3876], ["Al", 0.3357, 0.117, 0.5133], ["O", 0.039, 0.6915, 0.3871], ["O", 0.0006, 0.8745, 0.1438], ["Y", 0.5827, 0.0701, 0.8941], ["O", 0.102, 0.6151, 0.1356], ["O", 0.7545, 0.8425, 0.201], ["O", 0.4566, 0.1985, 0.574], ["O", 0.6147, 0.0993, 0.2739], ["O", 0.5762, 0.6263, 0.2001], ["O", 0.8918, 0.9031, 0.416], ["Y", 0.2719, 0.8713, 0.3567], ["O", 0.8609, 0.0863, 0.0944], ["O", 0.2352, 0.2316, 0.4752], ["O", 0.8547, 0.5336, 0.5411], ["O", 0.323, 0.7974, 0.5219], ["O", 0.767, 0.0053, 0.8293], ["Y", 0.2051, 0.2718, 0.2227], ["Y", 0.3038, 0.6321, 0.0918], ["Y", 0.9747, 0.4514, 0.7088], ["Y", 0.4939, 0.7458, 0.5933], ["O", 0.1589, 0.1848, 0.8319], ["Y", 0.7386, 0.3362, 0.8866], ["Y", 0.8401, 0.9107, 0.0199], ["O", 0.0303, 0.6324, 0.7027], ["Y", 0.3286, 0.3874, 0.5579], ["O", 0.8684, 0.2088, 0.3164], ["Y", 0.5833, 0.234, 0.4228], ["O", 0.0193, 0.9998, 0.9238], ["O", 0.6081, 0.6452, 0.7309], ["Y", 0.7076, 0.9504, 0.3699], ["Y", 0.4676, 0.5391, 0.3298], ["O", 0.7018, 0.0801, 0.5238], ["Y", 0.2079, 0.3647, 0.8867], ["O", 0.1185, 0.3141, 0.0533], ["O", 0.3583, 0.6887, 0.7423], ["O", 0.9269, 0.792, 0.8853], ["O", 0.318, 0.6822, 0.2821], ["O", 0.2899, 0.9899, 0.9008], ["O", 0.8106, 0.8036, 0.6759], ["Y", 0.922, 0.7061, 0.5473], ["O", 0.4154, 0.1867, 0.8236], ["O", 0.2124, 0.7603, 0.9632], ["O", 0.6943, 0.7885, 0.9609], ["Y", 0.8155, 0.2004, 0.6235], ["Y", 0.1093, 0.202, 0.6313], ["Al", 0.5017, 0.2538, 0.7147], ["O", 0.4545, 0.6979, 0.9883], ["Y", 0.8954, 0.3871, 0.3981], ["O", 0.7194, 0.3312, 0.5101], ["O", 0.5489, 0.5939, 0.4937], ["Y", 0.6706, 0.4981, 0.6024]]}, "run_times": ["r²SCAN and HSE06 on the channel's crystal in our DFT code (8 atoms): 8 s on 16 vCPUs (Intel Xeon).", "melt, quench and vibrations of the glass with PET-MAD, 6 runs (100 atoms): 1,407 to 1,757 s each on 4 vCPUs (AMD EPYC).", "r²SCAN relaxation of the glass in our DFT code, 6 runs (100 atoms): 154 to 314 s each on 16 vCPUs (AMD EPYC).", "levels of the glass in our DFT code, once with HSE06 and twice with dielectric-dependent PBE0, 6 runs (100 atoms): 286 to 358 s each on 16 vCPUs (AMD EPYC, Intel Xeon).", "melt and quench of the insulator on the channel with PET-MAD, 10 runs (275 atoms): 812 to 1,615 s each on 16 vCPUs (AMD EPYC, Intel Xeon).", "r²SCAN relaxation of the stack in our DFT code, 10 runs (371 atoms): 208 to 625 s each on 16 vCPUs (AMD EPYC, Intel Xeon)."]}